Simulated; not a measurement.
{"formula": "NaAlMo2O8", "space_group": "P-3m1", "property": "orbital make-up of the electronic states", "method": {"name": "r²SCAN, with Löwdin's projections of the states", "program": "our DFT code", "known_error": "In our tests on 61 crystals, our DFT code and VASP agreed within 0.05 eV on a centre and 1 point on a share nine times in ten, but another choice of orbitals often changes a share by 10 to 60% of itself, and typically moves a centre by 0.1 eV, or by 0.3 for an early metal's d and 0.7 for a metal's p."}, "notes": ["Our DFT code projects the states on free atoms' orbitals, made orthogonal by Löwdin's method, and our own script averages over energy, so counts and shares are approximate.", "A shell's centre is the mean energy of the middle 80% of its filled states, over all its element's atoms, and its marks are the means around their 10% and 90% points. Its count includes its share of the bonds, so a formally empty shell has one too.", "What a shell has below the lowest energy that is counted, as in the 2s bands of N, O and F, is left out, so its count can be short.", "Energies are from the valence-band top, and states are counted down to −12 eV. A shell may have gaps between its marks, so its centre is a mean and needn't be a level. Weight in a distant band can pull a mark far out, and the centre too.", "The shares of the highest filled and the lowest empty state are means over any states that are degenerate with them. Those within 0.3 eV can differ, since a flatter band nearby can outweigh that state.", "The rest of the states lies in shells that aren't named, such as most elements' outer s, or in no orbital, as between the atoms. Most metals' empty p shells aren't projected on, so their neighbours' counts and shares take in part of that weight.", "The remaining notes are on the crystal's structure and ground state.", "In a wide-gap oxide of Ti, V, Nb, Ta, Mo or W, the gap in r²SCAN is typically 0 to 15% below the measured edge of absorption, by our tests."], "caution": "The crystal's structure or ground state is in some doubt; see the notes after the results.", "values": {"filled_shells": {"Al 3p": {"electrons_per_atom": 0.6, "centre_eV": -4.45, "lower_mark_eV": -5.1, "upper_mark_eV": -2.0}, "Mo 4d": {"electrons_per_atom": 3.4, "centre_eV": -3.78, "lower_mark_eV": -5.1, "upper_mark_eV": -2.5}, "O 2p": {"electrons_per_atom": 4.8, "centre_eV": -2.12, "lower_mark_eV": -4.6, "upper_mark_eV": -0.4}}, "shares_within_0.3_eV_of_the_valence_band_top_percent": {"O 2p": 98, "the rest": 1}, "shares_within_0.3_eV_of_the_conduction_band_bottom_percent": {"Mo 4d": 56, "O 2p": 35, "Al 3p": 1, "the rest": 8}, "shares_of_the_highest_filled_state_percent": {"O 2p": 99, "the rest": 1}, "shares_of_the_lowest_empty_state_percent": {"Mo 4d": 55, "O 2p": 33, "Al 3p": 2, "the rest": 10}}, "structure": {"cell": {"a": 5.547, "c": 6.258}, "sites": [["Na", "1a", 0, 0, 0], ["Al", "1b", 0, 0, 0.5], ["Mo", "2d", "1/3", "2/3", 0.2324], ["O", "2d", "1/3", "2/3", 0.958], ["O", "6i", 0.1571, 0.8429, 0.3197]], "relaxed_in": "r²SCAN", "starting_structure": "a calculated one from the Alexandria database"}, "ground_state": {"method": "r²SCAN", "program": "our DFT code", "energy_above_hull_meV_per_atom": 8, "magnetic_order": "none"}, "notes_on_the_results": {"notes": ["The remaining notes are on the crystal's structure and ground state.", "The crystal lies 8 meV per atom above another structure of this formula, a measured one (COD 2201756) in space group C2/c."]}, "run_times": {"this_property": ["Our DFT code, r²SCAN single point with density of states (12 atoms, 100 k-points, 1,296-point k-mesh for the density of states): 12 s on 16 vCPUs (Intel Xeon)."]}}